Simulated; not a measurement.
{"material": "amorphous Ca₀.₉Ta₀.₁O₁.₁₅ on GaN", "family": "amorphous insulators on GaN and silicon carbide", "design": {"channel": "GaN", "host": "Ca", "guest": "Ta", "share": 0.1, "nitrogen": 0}, "what": "one cell of amorphous Ca₀.₉Ta₀.₁O₁.₁₅", "formula": "Ca50Ta6O65", "method": "Quenched from the melt with the learned potential PET-MAD, which also gave the vibrations, and relaxed with its cell in r²SCAN (our DFT code). The gap with vibrations is from one snapshot, so its difference from the gap at rest is noisy. A gap is at Γ. It passes over one filled level for every 20 anions, and up to as many empty ones that are spread over fewer than ten atoms. Our DFT code is version 0.2.0, and VASP is version 6.6.1, in our patched build r10. PET-MAD gives forces in two ways, as the gradient of its energy and by a quicker direct prediction, which needn't agree with it. This cell was quenched with the gradient, and the glasses in the method's own check against measurements with the direct forces. The optical permittivity is from r²SCAN in VASP.", "check_against_measurements": {"summary": "Barriers for holes were compared with 18 photoemission values from three groups, mostly of simple oxides on GaN. A change of insulator within one group's values was 0.63 eV off, against 1.03 eV for predicting no change, but among the metal oxides alone it was hardly better than predicting no change. Barriers for electrons failed the same check (1.6 eV off, no better than no change), and oxynitrides, the interface's own dipole and the other properties are unchecked.", "properties": {"barrier for holes": {"bar": "missed, with an error in a change of 0.63 eV, where 0.5 was allowed and predicting no change gives 1.03", "least_change_taken_as_resolved": "0.65 eV"}}, "failed": {"barrier for electrons": "an error in a change of 1.63 eV, against a bar of 0.50 and 1.60 for predicting no change"}}, "known_limit": "Against 12 measured cases on GaN and SiC, ten of this method's conduction edges were within about 0.8 eV, as often high as low. MgO's was about 3 eV too low, and that of an oxide of Al and Ti 1.5 eV too high. So a change in the barrier for electrons between insulators was no better than predicting none.", "caveats": ["By our own rule, a cell is partly crystallised if its cations' strongest Bragg peak is over half a perfect crystal's. Glassy ones have 0.15 to 0.4 of it, and some lie between.", "The hybrid's gaps of these glasses can miss those of real films by about 2 eV either way. Silica's is 9.9 eV against a measured 8.9 (Afanas'ev and Stesmans, 2000), and MgO's barriers on GaN are 2.3 eV for holes and 0.1 for electrons, against a measured 1.2 and 2.8 (Supardan and colleagues, 2019)."], "quench_ps": 13.8, "partly_crystallised": false, "density_g_cm3": 3.695, "optical_permittivity_zz": 3.387, "gap_ev": {"r2scan": 3.342, "hse06": 4.274, "dielectric_dependent_pbe0": 5.396, "dielectric_dependent_pbe0_with_vibrations": 5.17}, "cations": {"Ca": {"anions_around": 5.3, "median_bond_angstrom": 2.337}, "Ta": {"anions_around": 5.5, "median_bond_angstrom": 1.957}}, "largest_force_left_ev_angstrom": 0.019, "structure_from_learned_potential": {"lattice_angstrom": [[12.413, 0.0, 0.0], [0.0, 12.413, 0.0], [0.0, 0.0, 12.413]], "sites_fractional": [["O", 0.5102, 0.6242, 0.7716], ["Ca", 0.3479, 0.6571, 0.6829], ["O", 0.3576, 0.5269, 0.331], ["Ca", 0.5473, 0.5573, 0.9301], ["Ca", 0.9991, 0.3244, 0.5013], ["Ca", 0.653, 0.0313, 0.6549], ["Ca", 0.2561, 0.4659, 0.4776], ["O", 0.5515, 0.7657, 0.2688], ["O", 0.2248, 0.6136, 0.0356], ["O", 0.8926, 0.0022, 0.3779], ["Ca", 0.8917, 0.1585, 0.9994], ["Ca", 0.9511, 0.5579, 0.3844], ["Ca", 0.0517, 0.5664, 0.6237], ["Ca", 0.8079, 0.9357, 0.1341], ["Ta", 0.9826, 0.3867, 0.8899], ["O", 0.6793, 0.9108, 0.4415], ["Ca", 0.7416, 0.4424, 0.0345], ["O", 0.5516, 0.1813, 0.9274], ["Ca", 0.1739, 0.5671, 0.2752], ["Ta", 0.7464, 0.0336, 0.3948], ["O", 0.8048, 0.4904, 0.2017], ["Ca", 0.0417, 0.8864, 0.9403], ["Ca", 0.5605, 0.9863, 0.9288], ["Ca", 0.7061, 0.743, 0.354], ["Ca", 0.261, 0.923, 0.1966], ["O", 0.3537, 0.8241, 0.7827], ["Ca", 0.5122, 0.4496, 0.7233], ["Ca", 0.9664, 0.8121, 0.3423], ["O", 0.3037, 0.2873, 0.4111], ["O", 0.1719, 0.6522, 0.7338], ["Ta", 0.6741, 0.2467, 0.8727], ["O", 0.4172, 0.9855, 0.0571], ["Ca", 0.4202, 0.3641, 0.2771], ["O", 0.9019, 0.9835, 0.9914], ["O", 0.1308, 0.4028, 0.5929], ["O", 0.4805, 0.1851, 0.2352], ["O", 0.6459, 0.2448, 0.7115], ["Ca", 0.3674, 0.159, 0.0993], ["O", 0.6495, 0.4052, 0.8696], ["O", 0.0732, 0.8989, 0.2331], ["O", 0.8374, 0.0079, 0.6404], ["O", 0.9481, 0.8191, 0.7762], ["Ca", 0.0477, 0.0695, 0.2653], ["Ca", 0.4837, 0.566, 0.4745], ["Ca", 0.8616, 0.1805, 0.7026], ["Ca", 0.2904, 0.4517, 0.0064], ["O", 0.2722, 0.3382, 0.1441], ["Ca", 0.8835, 0.6409, 0.1244], ["O", 0.0808, 0.17, 0.419], ["O", 0.4737, 0.6636, 0.0503], ["O", 0.6494, 0.9112, 0.0622], ["O", 0.7665, 0.1241, 0.8493], ["Ca", 0.8784, 0.828, 0.6082], ["O", 0.6615, 0.4741, 0.6014], ["Ca", 0.4875, 0.8392, 0.4376], ["Ca", 0.7799, 0.4686, 0.7465], ["Ca", 0.2151, 0.7676, 0.4426], ["O", 0.1345, 0.4247, 0.8951], ["O", 0.5096, 0.9153, 0.6075], ["O", 0.8064, 0.7776, 0.2129], ["O", 0.7, 0.054, 0.2528], ["O", 0.2663, 0.9617, 0.5994], ["O", 0.0125, 0.6506, 0.2476], ["Ca", 0.8246, 0.9514, 0.8285], ["Ca", 0.86, 0.6853, 0.8628], ["O", 0.8536, 0.3267, 0.8179], ["O", 0.8523, 0.7006, 0.4747], ["O", 0.3792, 0.4878, 0.6093], ["O", 0.0245, 0.1858, 0.6375], ["O", 0.0252, 0.2366, 0.9045], ["O", 0.774, 0.6569, 0.6878], ["Ca", 0.3935, 0.2249, 0.8364], ["O", 0.3959, 0.4166, 0.8623], ["O", 0.8795, 0.4893, 0.5547], ["O", 0.3972, 0.9473, 0.3269], ["Ca", 0.2482, 0.4151, 0.7371], ["Ca", 0.4068, 0.6669, 0.2225], ["O", 0.9516, 0.5225, 0.8111], ["O", 0.0427, 0.8558, 0.5283], ["Ca", 0.6042, 0.7561, 0.6992], ["O", 0.6258, 0.6864, 0.522], ["O", 0.1263, 0.6049, 0.4556], ["O", 0.3758, 0.7207, 0.5167], ["O", 0.2107, 0.8568, 0.0213], ["Ca", 0.1049, 0.613, 0.8981], ["Ca", 0.286, 0.9855, 0.9237], ["Ca", 0.1242, 0.8423, 0.6981], ["O", 0.7379, 0.2592, 0.0205], ["Ca", 0.0055, 0.0391, 0.5297], ["Ca", 0.1171, 0.7468, 0.1306], ["Ca", 0.3607, 0.1161, 0.3514], ["Ca", 0.2045, 0.2217, 0.5545], ["O", 0.0424, 0.4056, 0.3328], ["O", 0.6563, 0.9046, 0.7882], ["O", 0.704, 0.1402, 0.4931], ["Ca", 0.6423, 0.2145, 0.1751], ["Ca", 0.3357, 0.7387, 0.9665], ["O", 0.7274, 0.5543, 0.3871], ["O", 0.2488, 0.7386, 0.2628], ["Ca", 0.1365, 0.1503, 0.7884], ["O", 0.2294, 0.1104, 0.2156], ["O", 0.9336, 0.4185, 0.0258], ["Ta", 0.3836, 0.937, 0.6872], ["Ta", 0.7529, 0.595, 0.5453], ["O", 0.5673, 0.4063, 0.3926], ["Ca", 0.1691, 0.2753, 0.2918], ["Ca", 0.6362, 0.7381, 0.0969], ["O", 0.9955, 0.199, 0.1496], ["O", 0.7291, 0.6175, 0.9833], ["Ta", 0.687, 0.4353, 0.2935], ["Ca", 0.1432, 0.2353, 0.0496], ["O", 0.759, 0.3056, 0.3141], ["O", 0.6006, 0.4091, 0.1701], ["Ca", 0.9235, 0.3488, 0.2099], ["Ca", 0.5294, 0.9533, 0.1986], ["Ca", 0.64, 0.3068, 0.5265], ["O", 0.9861, 0.713, 0.9921], ["O", 0.2733, 0.2428, 0.712], ["O", 0.4199, 0.0433, 0.7856], ["O", 0.2649, 0.1636, 0.9452], ["O", 0.1397, 0.975, 0.8155]]}, "structure_after_r2scan": {"lattice_angstrom": [[12.121, -0.188, 0.537], [-0.188, 12.74, 0.05], [0.537, 0.05, 12.043]], "sites_fractional": [["O", 0.4774, 0.6304, 0.8363], ["Ca", 0.347, 0.6765, 0.6567], ["O", 0.3528, 0.5166, 0.3082], ["Ca", 0.5666, 0.5553, 0.9959], ["Ca", 0.9814, 0.331, 0.4878], ["Ca", 0.5943, 0.0084, 0.6633], ["Ca", 0.2553, 0.4668, 0.468], ["O", 0.5614, 0.8038, 0.2869], ["O", 0.2327, 0.5868, 0.0442], ["O", 0.9022, 0.9738, 0.3931], ["Ca", 0.8893, 0.1676, 0.9821], ["Ca", 0.9597, 0.5564, 0.379], ["Ca", 0.0519, 0.5503, 0.6308], ["Ca", 0.8463, 0.9525, 0.142], ["Ta", 0.9948, 0.39, 0.8845], ["O", 0.6584, 0.9183, 0.4924], ["Ca", 0.7634, 0.4443, 0.0369], ["O", 0.5359, 0.19, 0.9444], ["Ca", 0.1882, 0.5596, 0.2367], ["Ta", 0.7628, 0.0252, 0.4477], ["O", 0.8207, 0.4942, 0.2155], ["Ca", 0.0492, 0.8773, 0.9196], ["Ca", 0.5784, 0.0019, 0.9425], ["Ca", 0.6987, 0.7656, 0.377], ["Ca", 0.2672, 0.9325, 0.2036], ["O", 0.3306, 0.8658, 0.6262], ["Ca", 0.5023, 0.4716, 0.7516], ["Ca", 0.9693, 0.8101, 0.3299], ["O", 0.2978, 0.2887, 0.412], ["O", 0.168, 0.6652, 0.7086], ["Ta", 0.6696, 0.2545, 0.8909], ["O", 0.4191, 0.9763, 0.0645], ["Ca", 0.4246, 0.3595, 0.2691], ["O", 0.931, 0.0011, 0.9602], ["O", 0.1199, 0.3868, 0.5943], ["O", 0.4924, 0.1718, 0.2404], ["O", 0.6669, 0.2723, 0.7262], ["Ca", 0.3809, 0.1549, 0.0995], ["O", 0.6495, 0.4117, 0.8936], ["O", 0.0573, 0.9073, 0.1886], ["O", 0.8277, 0.9962, 0.614], ["O", 0.9472, 0.828, 0.7694], ["Ca", 0.035, 0.0677, 0.272], ["Ca", 0.4962, 0.5554, 0.4773], ["Ca", 0.8314, 0.1669, 0.6843], ["Ca", 0.272, 0.4245, 0.9882], ["O", 0.2786, 0.3155, 0.1299], ["Ca", 0.8852, 0.6489, 0.1296], ["O", 0.0492, 0.1801, 0.42], ["O", 0.4982, 0.6818, 0.0894], ["O", 0.6799, 0.9438, 0.0716], ["O", 0.7421, 0.1195, 0.857], ["Ca", 0.8803, 0.8213, 0.6005], ["O", 0.6446, 0.4737, 0.6072], ["Ca", 0.4601, 0.865, 0.4605], ["Ca", 0.7812, 0.4398, 0.738], ["Ca", 0.206, 0.745, 0.431], ["O", 0.1428, 0.4489, 0.8564], ["O", 0.4525, 0.0461, 0.5474], ["O", 0.8125, 0.7898, 0.2191], ["O", 0.7191, 0.05, 0.302], ["O", 0.2233, 0.0431, 0.5358], ["O", 0.0217, 0.6568, 0.2409], ["Ca", 0.8203, 0.9546, 0.8246], ["Ca", 0.8726, 0.6737, 0.8587], ["O", 0.8614, 0.3138, 0.8365], ["O", 0.8452, 0.6944, 0.4708], ["O", 0.3748, 0.4985, 0.6197], ["O", 0.013, 0.1557, 0.6651], ["O", 0.0536, 0.2547, 0.9165], ["O", 0.7736, 0.6433, 0.7005], ["Ca", 0.3967, 0.1982, 0.828], ["O", 0.3791, 0.3711, 0.8433], ["O", 0.8646, 0.4839, 0.5484], ["O", 0.3816, 0.9492, 0.3312], ["Ca", 0.2572, 0.3827, 0.717], ["Ca", 0.4187, 0.6875, 0.2649], ["O", 0.942, 0.5133, 0.8036], ["O", 0.0527, 0.8418, 0.5123], ["Ca", 0.6118, 0.7332, 0.7502], ["O", 0.6141, 0.6856, 0.5664], ["O", 0.1221, 0.5882, 0.4528], ["O", 0.3809, 0.6967, 0.469], ["O", 0.2217, 0.8067, 0.9501], ["Ca", 0.1364, 0.6293, 0.8935], ["Ca", 0.3107, 0.9622, 0.9142], ["Ca", 0.1328, 0.832, 0.6755], ["O", 0.7341, 0.2623, 0.0365], ["Ca", 0.0251, 0.029, 0.5339], ["Ca", 0.1264, 0.7533, 0.1154], ["Ca", 0.3655, 0.1111, 0.3886], ["Ca", 0.1767, 0.2155, 0.5531], ["O", 0.0469, 0.4037, 0.3203], ["O", 0.6451, 0.8954, 0.7966], ["O", 0.7314, 0.1549, 0.519], ["Ca", 0.6702, 0.1987, 0.2156], ["Ca", 0.3659, 0.7069, 0.9849], ["O", 0.6847, 0.5725, 0.3915], ["O", 0.2506, 0.7475, 0.2437], ["Ca", 0.1229, 0.1287, 0.8027], ["O", 0.2167, 0.1074, 0.2172], ["O", 0.9508, 0.4247, 0.0288], ["Ta", 0.3222, 0.0173, 0.6485], ["Ta", 0.7418, 0.5949, 0.5553], ["O", 0.5548, 0.3961, 0.3974], ["Ca", 0.1742, 0.2715, 0.2929], ["Ca", 0.655, 0.7704, 0.1137], ["O", 0.9643, 0.1789, 0.1522], ["O", 0.741, 0.6246, 0.0016], ["Ta", 0.6822, 0.4489, 0.2987], ["Ca", 0.1437, 0.1927, 0.0644], ["O", 0.7537, 0.3216, 0.3296], ["O", 0.6056, 0.4399, 0.1698], ["Ca", 0.9244, 0.343, 0.2096], ["Ca", 0.5382, 0.97, 0.2169], ["Ca", 0.639, 0.3063, 0.529], ["O", 0.9944, 0.7128, 0.9823], ["O", 0.282, 0.1787, 0.6938], ["O", 0.4318, 0.0266, 0.772], ["O", 0.2628, 0.1272, 0.9457], ["O", 0.1926, 0.9728, 0.7696]]}, "run_times": ["r²SCAN and HSE06 on the channel's crystal in our DFT code (4 atoms): 11 s on 16 vCPUs (Intel Xeon).", "melt and quench of the insulator on the channel with PET-MAD, 10 runs (298 atoms): 1,281 to 9,546 s each on 16 vCPUs (AMD EPYC).", "r²SCAN relaxation of the stack in our DFT code, 10 runs (388 atoms): 786 to 1,795 s each on 16 vCPUs (Intel Xeon).", "melt, quench and vibrations of the glass with PET-MAD, on its energy's gradient, 6 runs (121 atoms): 3,765 to 4,994 s each on 4 vCPUs (AMD EPYC, Intel Xeon).", "r²SCAN relaxation of the glass in our DFT code, 6 runs (121 atoms): 132 to 537 s each on 16 vCPUs (AMD EPYC).", "levels of the glass in our DFT code, once with HSE06 and twice with dielectric-dependent PBE0, 6 runs (121 atoms): 361 to 793 s each on 16 vCPUs (AMD EPYC)."]}